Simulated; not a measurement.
{"formula": "Ni15IrZn4", "space_group": "P4/mmm", "property": "Bader charges", "method": {"name": "r²SCAN, with Bader's analysis of the density", "program": "our DFT code", "known_error": "In our tests on over 100 crystals, our DFT code's and VASP's mean charges of an element differed by 0.01 e in the median, and by about 0.3 e at most, in perchlorates, where our DFT code's match a calculation with all the electrons."}, "notes": ["Sites are numbered by element in the order of the structure's list, and are given only where an element's atoms differ by 0.05 e or more.", "A Bader charge is not an oxidation state: in a salt it's usually smaller, and in an alloy it also counts how the atoms share the space.", "Our own script averages the atoms' charges, and gives any maximum of the density on a bond between two like atoms of a non-metal or metalloid to those atoms.", "Electrons between the atoms, as in an electride, count as an atom's unless the density has a maximum there.", "The values leave out spin–orbit coupling.", "The remaining notes are on the crystal's structure and ground state.", "The magnetic orders were compared without spin–orbit coupling, which is strong on Ir, and can change which is lowest.", "r²SCAN can give a metal moments that are too large, or that the real one lacks, and can choose the wrong order."], "values": {"mean_charges_e": {"Ni": -0.05, "Ir": -0.5, "Zn": 0.31}, "charges_of_unlike_sites_e": {"Ni1": 0.16, "Ni2": -0.11, "Ni3": -0.09, "Ni4": -0.1, "Ni5": 0.03, "Ni6": -0.11}, "mean_basin_volumes_Å3": {"Ni": 11.0, "Ir": 15.8, "Zn": 10.5}}, "structure": {"cell": {"a": 3.558, "c": 17.579}, "sites": [["Ni", "1a", 0, 0, 0], ["Ni", "2e", 0, 0.5, 0.5], ["Ni", "2g", 0, 0, 0.2015], ["Ni", "2g", 0, 0, 0.4006], ["Ni", "4i", 0, 0.5, 0.1019], ["Ni", "4i", 0, 0.5, 0.3014], ["Ir", "1c", 0.5, 0.5, 0], ["Zn", "2h", 0.5, 0.5, 0.2033], ["Zn", "2h", 0.5, 0.5, 0.4008]], "relaxed_in": "r²SCAN", "starting_structure": "a calculated one from the Alexandria database"}, "ground_state": {"method": "r²SCAN", "program": "our DFT code", "energy_above_hull_meV_per_atom": 15, "magnetic_order": "ferromagnetic"}, "run_times": {"this_property": ["Our DFT code, r²SCAN single point with Bader charges (20 atoms, 1,014 k-points, spin-polarised): 5.4 min on 16 vCPUs (Intel Xeon)."]}}